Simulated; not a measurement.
{"formula": "V5PdPt4", "space_group": "P4/mmm", "property": "plasma frequency and Fermi velocity", "method": {"name": "r²SCAN", "program": "The DFT code and BoltzTraP2 26.3.1", "known_error": "In our tests on 28 metals, its plasma frequencies missed the measured ones by 13% in the median and were mostly too high, most of all in the magnets Fe and FeSn, at 1.7 and 2.6 times the measured."}, "notes": ["BoltzTraP2 interpolated the bands from 3250 irreducible k-points. The sums over the Fermi surface are at 300 K, without spin–orbit coupling. The plasma frequency is Drude's, unscreened. All electrons are taken to have one mean free path λ, which isn't calculated. Correlations that make electrons heavier are left out.", "These are the figures of the magnetic order that is given, and can change much with that order.", "The remaining notes are on the crystal's structure and ground state.", "r²SCAN can give a metal moments that are too large, or that the real one lacks, and can choose the wrong order."], "structure": {"cell": {"a": 2.706, "c": 19.398}, "sites": [["V", "1a", 0, 0, 0], ["V", "2g", 0, 0, 0.1998], ["V", "2g", 0, 0, 0.3996], ["Pd", "1d", 0.5, 0.5, 0.5], ["Pt", "2h", 0.5, 0.5, 0.0999], ["Pt", "2h", 0.5, 0.5, 0.2999]], "relaxed_in": "r²SCAN", "starting_structure": "a calculated one from the Alexandria database"}, "values": {"plasma_frequency_eV": 4.07, "rms_fermi_velocity_1e5_m_per_s": 3.64, "resistivity_times_mean_free_path_1e-16_ohm_m2": 11.6, "lowest_plasma_frequency_eV": 3.86, "highest_plasma_frequency_eV": 4.17, "resistivity_times_mean_free_path_along_best_axis_1e-16_ohm_m2": 10.7, "resistivity_times_mean_free_path_along_worst_axis_1e-16_ohm_m2": 13.8}, "ground_state": {"method": "r²SCAN", "program": "dft", "energy_above_hull_meV_per_atom": 52, "magnetic_order": "antiferromagnetic"}, "notes_on_the_results": {"notes": ["The plasma frequency is 4.17 eV in the ab plane and 3.86 along c, with a root mean square of 4.07. On their own k-mesh, these sums have 0.68 states per eV and atom at the Fermi level.", "The resistivity times λ is 10.7 × 10⁻¹⁶ Ω m² in the ab plane and 13.8 along c, with a harmonic mean of 11.6."]}, "run_times": {"this_property": ["r²SCAN single point with band energies, 24 runs (20 atoms, 324 k-points, spin-polarised): from 49 s (bands at 44 k-points) to 2.3 min (bands at 320 k-points) on 16 vCPUs (AMD EPYC), summing to 35 min.", "BoltzTraP2, band interpolation and Boltzmann transport, 5 runs (20 atoms): from 7 s (34 bands, 98 irreducible k-points) to 22 s (36 bands, 1,273 irreducible k-points) on 4 vCPUs, summing to 66 s.", "BoltzTraP2, band interpolation and Boltzmann transport (20 atoms, 36 bands, 3,250 irreducible k-points): 1.8 min on 32 vCPUs (AMD EPYC).", "Together these used 10 vCPU-hours."]}}